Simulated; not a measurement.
{"formula": "Hf2Cu2Sn", "space_group": "P4/mbm", "property": "Mössbauer parameters", "of": {"nucleus": "119Sn"}, "method": {"name": "r²SCAN", "program": "dft", "known_error": "In our tests its isomer shifts missed 27 measured ones by 0.12 mm/s on average, and its splittings were typically a quarter off, and too large for tin(II)."}, "notes": ["The parameters are for atoms at rest. Velocities are for the γ ray of 23.87 keV. The splitting has the sign of eQVzz, for the excited level's tabulated quadrupole moment Q of −132 mb (Stone, IAEA, INDC(NDS)-0833, 2021).", "The isomer shift is against CaSnO₃ or SnO₂, from the density at the nucleus by a straight line that is fitted to the measured shifts of 27 sites. How well it ranks similar crystals hasn't been tested.", "Spin–orbit coupling is left out, which can move the gradients at and beside Hf and Sn. In our tests it moved some heavy elements' by next to nothing, and Bi's in Bi₂Se₃ by over half."], "values": {"sites": {"Sn": {"isomer_shift_mm_per_s": 1.39, "quadrupole_splitting_mm_per_s": -0.13, "Vzz_1e21_V_per_m2": 1.57, "asymmetry": 0, "Vzz_axis": "along c"}}}, "structure": {"cell": {"a": 6.652, "c": 3.969}, "sites": [["Hf", "4g", 0.165, 0.665, 0], ["Cu", "4h", 0.3734, 0.8734, 0.5], ["Sn", "2b", 0, 0, 0.5]], "relaxed_in": "r²SCAN", "starting_structure": "a calculated one from the Alexandria database"}, "ground_state": {"method": "r²SCAN", "program": "dft", "energy_above_hull_meV_per_atom": 0, "magnetic_order": "none"}, "notes_on_the_results": {"notes": ["By Löwdin's projections, Sn's valence shell holds 1.31 s and 3.37 p electrons, of which the p orbital along the axis of Vzz holds 1.10 electrons, and the two across it 1.14 each on average. These counts move charge from anions to cations, so they compare only between sites with like neighbours, and to about 0.03 electron. In our tests an imbalance of under 0.2 electron followed the gradient poorly. In a few test crystals an s electron was worth about +3.6 mm/s of shift, and a p electron −0.4."]}, "run_times": {"this_property": ["r²SCAN single point with electric field gradients (10 atoms, 2,268 k-points): 25 s on 16 vCPUs (AMD EPYC).", "r²SCAN single point with electric field gradients (10 atoms, 1,078 k-points): 46 s on 4 vCPUs (AMD EPYC).", "r²SCAN single point (10 atoms, 504 k-points): 40 s on 4 vCPUs (AMD EPYC).", "Together these used 12 vCPU-minutes."]}}